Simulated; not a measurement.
{"formula": "Tl3USn2Se6", "space_group": "C2/m", "property": "orbital make-up of the electronic states", "method": {"name": "r²SCAN+rVV10, with Löwdin's projections of the states", "program": "our DFT code", "known_error": "In our tests on 61 crystals, our DFT code and VASP agreed within 0.05 eV on a centre and 1 point on a share nine times in ten, but another choice of orbitals often changes a share by 10 to 60% of itself, and typically moves a centre by 0.1 eV, or by 0.3 for an early metal's d and 0.7 for a metal's p."}, "notes": ["Our DFT code projects the states on free atoms' orbitals, made orthogonal by Löwdin's method, and our own script averages over energy, so counts and shares are approximate.", "A shell's centre is the mean energy of the middle 80% of its filled states, over all its element's atoms, and its marks are the means around their 10% and 90% points. Its count includes its share of the bonds, so a formally empty shell has one too.", "Energies are from the valence-band top, and states are counted down to −12 eV, or −17 for Tl 6s, Tl 6p, U 6d, Sn 5s, Sn 5p and Se 4p. A shell may have gaps between its marks, so its centre is a mean and needn't be a level. Weight in a distant band can pull a mark far out, and the centre too.", "In reality the 5f states of U are much changed by spin–orbit coupling and by correlation, which are left out, so their figures are only a rough guide.", "The shares of the highest filled and the lowest empty state are means over any states that are degenerate with them. Those within 0.3 eV can differ, since a flatter band nearby can outweigh that state.", "The rest of the states lies in shells that aren't named, such as most elements' outer s, or in no orbital, as between the atoms. Most metals' empty p shells aren't projected on, so their neighbours' counts and shares take in part of that weight.", "The d shell of U is wide enough to take in part of the neighbours' states, so its weight in the filled states can be too high.", "These states are calculated without spin–orbit coupling, which would split Se 4p, Sn 5p and Tl 6p.", "The remaining notes are on the crystal's structure and ground state.", "A partly filled 5f shell has several states in r²SCAN, and a calculation can end in one that is up to 0.1 eV per atom above the lowest, with another gap and another ranking of the magnetic orders.", "The ground state's moments on uranium are the spins alone, without the orbital moments that spin–orbit coupling brings. The real moments on uranium, and their order, may be quite different, or they may vanish.", "r²SCAN puts the filled 5f levels of uranium too high and the empty ones too low, so the real gap may be much wider than r²SCAN's.", "r²SCAN+rVV10 can choose the wrong magnetic order, or give one to a crystal that really has none."], "caution": "The crystal's structure or ground state is in some doubt; see the notes after the results.", "values": {"filled_shells": {"Tl 6s": {"electrons_per_atom": 1.9, "centre_eV": -4.61, "lower_mark_eV": -6.0, "upper_mark_eV": -1.0}, "Tl 6p": {"electrons_per_atom": 1.0, "centre_eV": null, "lower_mark_eV": null, "upper_mark_eV": -1.2}, "U 6d": {"electrons_per_atom": 2.7, "centre_eV": null, "lower_mark_eV": null, "upper_mark_eV": -0.5}, "U 5f": {"electrons_per_atom": 2.8, "centre_eV": -0.93, "lower_mark_eV": -2.2, "upper_mark_eV": -0.3}, "Sn 5s": {"electrons_per_atom": 1.9, "centre_eV": -5.28, "lower_mark_eV": -8.0, "upper_mark_eV": -0.3}, "Sn 5p": {"electrons_per_atom": 1.6, "centre_eV": null, "lower_mark_eV": null, "upper_mark_eV": -1.8}, "Se 4p": {"electrons_per_atom": 4.4, "centre_eV": -2.36, "lower_mark_eV": -4.9, "upper_mark_eV": -0.9}}, "shares_within_0.3_eV_of_the_valence_band_top_percent": {"Se 4p": 45, "Sn 5s": 23, "U 5f": 13, "U 6d": 7, "Tl 6p": 4, "Tl 6s": 4, "Sn 5p": 1, "the rest": 2}, "shares_within_0.3_eV_of_the_conduction_band_bottom_percent": {"U 5f": 65, "Se 4p": 23, "Tl 6p": 5, "Sn 5p": 1, "Sn 5s": 1, "Tl 6s": 1, "the rest": 3}, "shares_of_the_highest_filled_state_percent": {"Se 4p": 46, "Sn 5s": 22, "U 5f": 21, "U 6d": 5, "Tl 6s": 2, "Tl 6p": 1, "the rest": 2}, "shares_of_the_lowest_empty_state_percent": {"U 5f": 70, "Se 4p": 19, "Tl 6p": 5, "Sn 5p": 1, "the rest": 3}}, "structure": {"cell": {"a": 7.428, "b": 12.747, "c": 7.806, "beta": 108.03}, "sites": [["Tl", "2a", 0, 0, 0], ["Tl", "4g", 0, 0.3281, 0], ["U", "2d", 0, 0.5, 0.5], ["Sn", "4h", 0, 0.1663, 0.5], ["Se", "4i", 0.2625, 0, 0.7151], ["Se", "8j", 0.2232, 0.3441, 0.7053]], "relaxed_in": "r²SCAN+rVV10", "starting_structure": "a calculated one from the Alexandria database"}, "ground_state": {"method": "r²SCAN+rVV10", "program": "our DFT code", "energy_above_hull_meV_per_atom": 0, "magnetic_order": "antiferromagnetic"}, "notes_on_the_results": {"notes": ["Part of Tl 6p lies far down, among the s bands, which pull its lower mark down to −12.6 eV, and can pull its centre too, which comes out at −4.25 eV, so neither is given as a value.", "Part of U 6d lies far down, among the s bands, which pull its lower mark down to −12.7 eV, and can pull its centre too, which comes out at −4.15 eV, so neither is given as a value.", "Part of Sn 5p lies far down, among the s bands, which pull its lower mark down to −11.7 eV, and can pull its centre too, which comes out at −3.89 eV, so neither is given as a value.", "The remaining notes are on the crystal's structure and ground state.", "The ground state's band edges weren't searched for again with spin–orbit coupling, so its gap with that may be too wide."]}, "run_times": {"this_property": ["Our DFT code, r²SCAN+rVV10 single point with density of states (24 atoms, 48 k-points, 320-point k-mesh for the density of states, spin-polarised): 7.6 min on 16 vCPUs (Intel Xeon)."]}}